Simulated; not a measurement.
{"formula": "Gd2W3O12", "space_group": "C2/c", "property": "magnetic ground state among collinear orders", "method": {"name": "r²SCAN", "program": "dft", "known_error": "On compounds whose moments are Gd's in our tests, it told rightly whether a magnet has a net moment or is an antiferromagnet in 74 of 88, and gave a net moment to 14 of the 68 antiferromagnets. Its competing phases and elements may have used any of our builds. Put on one zero, their energies agreed within 0.13 meV per atom in nine of ten, but about one magnetic run in fifty ended in another state."}, "notes": ["The moments are spins alone, and a site's is that within a sphere whose radius is about 0.4 of its atom's shortest bond.", "The values with spin–orbit coupling rest on a further run, with no atom moved and the spins started along c. All the others leave it out.", "In a wide-gap oxide of Ti, V, Nb, Ta, Mo or W, the gap in r²SCAN is typically 0 to 15% below the measured edge of absorption, by our tests."], "caution": "Some of these results are doubtful; see the notes after them.", "values": {"magnetic_order": "ferromagnetic", "kind_of_order_is_decided_in_this_method": false, "net_moment_μB_per_formula_unit": 14.0, "magnetisation_T": 0.69, "site_moments_μB": {"Gd": 6.88}, "with_spin_orbit": {"sizes_of_spin_moments_μB": {"Gd": 6.85}, "net_spin_moment_μB_per_formula_unit": 13.95}, "without_it_on_the_same_k_points": {"sizes_of_spin_moments_μB": {"Gd": 6.88}, "net_spin_moment_μB_per_formula_unit": 14.0}}, "structure": {"cell": {"a": 7.67, "b": 11.437, "c": 11.44, "beta": 109.84}, "sites": [["Gd", "8f", 0.1779, 0.1267, 0.0933], ["W", "4e", 0, 0.8816, 0.25], ["W", "8f", 0.1564, 0.3574, 0.5516], ["O", "8f", 0.0132, 0.041, 0.891], ["O", "8f", 0.0722, 0.2986, 0.9587], ["O", "8f", 0.1125, 0.2128, 0.4228], ["O", "8f", 0.1382, 0.4665, 0.4412], ["O", "8f", 0.1967, 0.2081, 0.7798], ["O", "8f", 0.2253, 0.4301, 0.6985]], "relaxed_in": "r²SCAN", "starting_structure": "a calculated one from the Materials Project"}, "ground_state": {"method": "r²SCAN", "program": "dft", "energy_above_hull_meV_per_atom": 0}, "notes_on_the_results": {"notes": ["The lowest orders that were compared lie within 1 meV per magnetic atom of each other, so in this method the crystal would order only below about 10 K, if at all, unless other pairs of spins couple more strongly.", "Learned potentials relaxed some other structures of this formula and put them higher, and DFT didn't calculate them, so one may still be lower.", "The magnetic order is undecided, since the lowest states are too close to rank with confidence. One of them has opposed spins and no net moment, and the values are for another.", "This is the lowest state found from ten collinear starts. With the full k-points, and relaxed only where that promised a gain, the best other state, in which the share of Gd–Gd pairs that are opposed is none at 3.92 Å, none at 4.06 Å and all at 5.02 Å, lies within 0.1 meV per Gd of it. The gap depends on the order: in r²SCAN and on the same k-points, another state, with opposed spins and no net moment, has a gap that is 0.05 eV wider."]}}